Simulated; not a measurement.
{"formula": "SrAg2CuF6", "space_group": "P2_1/c", "property": "relaxed structure and formation energy", "method": {"name": "r²SCAN", "program": "dft", "known_error": "On oxides and halides in our tests, it missed measured formation enthalpies by 0.07 eV per atom and volumes by 1% on average. Its competing phases and elements may have used any of our builds. Put on one zero, their energies agreed within 0.13 meV per atom in nine of ten, but about one magnetic run in fifty ended in another state."}, "notes": ["A learned potential took the relaxation's first steps, and DFT finished it. No distortion of lower symmetry was looked for, except any that an order of spins or orbitals brings, so the crystal may be unstable against one.", "The hull is built from a list of measured and predicted phases of these elements, in the same method. Most of those were relaxed by a learned potential and then loosely by DFT, which in a few left the potential's cell as it was.", "In our tests the cohesive energies of 22 transition metals missed by 0.4 eV per atom on average, and a compound carries its elements' errors in proportion.", "A label such as F1 counts that element's sites, in the structure's order.", "The formation energy is relative to fcc Ag, fcc Sr (ferromagnetic in r²SCAN, unlike the real metal; the moments lower that metal by about 8 meV per Sr atom), fcc Cu and F₂ molecules.", "Our list of phases has no other structure of this formula, so none was compared.", "r²SCAN can choose the wrong magnetic order, or give one to a crystal that really has none."], "caution": "Some of these results are doubtful; see the notes after them.", "structure": {"cell": {"a": 5.783, "b": 5.82, "c": 10.099, "beta": 120.03}, "sites": [["Ag", "4e", 0.2803, 0.0501, 0.759], ["Sr", "2a", 0, 0, 0], ["Cu", "2d", 0.5, 0, 0.5], ["F", "4e", 0.1259, 0.0695, 0.2616], ["F", "4e", 0.3093, 0.6857, 0.0699], ["F", "4e", 0.3975, 0.2308, 0.07]], "relaxed_in": "r²SCAN", "before_relaxation": {"source": "a calculated one from the Alexandria database", "space_group": "P2_1/c", "cell": {"a": 5.85, "b": 5.902, "c": 10.407, "beta": 119.94}, "sites": [["Ag", "4e", 0.2765, 0.0468, 0.7569], ["Sr", "2a", 0, 0, 0], ["Cu", "2d", 0.5, 0, 0.5], ["F", "4e", 0.1246, 0.0718, 0.2552], ["F", "4e", 0.3052, 0.6823, 0.0688], ["F", "4e", 0.3981, 0.2295, 0.0677]]}}, "values": {"formation_energy_eV_per_atom": -2.225, "energy_above_hull_meV_per_atom": 72, "cohesive_energy_eV_per_atom": 3.9, "band_gap_eV": 1.43, "gap_is_direct": false, "least_direct_gap_eV": 1.48, "density_g_per_cm3": 5.43, "volume_Å3_per_atom": 14.71, "magnetic_order": "ferromagnetic", "kind_of_order_is_decided_in_this_method": false, "net_moment_μB_per_formula_unit": 1.0, "dimensions_of_bonding": 3, "is_polar": false, "nearest_neighbours_Å": {"Cu–F": 1.91, "Ag–F": 2.36, "Sr–F": 2.4}, "neighbours": {"Ag": "6 F at 2.36 to 2.65 Å [distorted AgF₆ trigonal prism; 1 more F at 3.05 Å]", "Sr": "6 F (4 at 2.40 and 2 at 2.44 Å) [SrF₆ octahedron, angles 82 to 98°]", "Cu": "6 F (2 at 1.91, 2 at 1.93 and 2 at 2.33 Å) [CuF₆ octahedron, uneven bonds, angles 86 to 94°]", "F1": "1 Cu at 2.33 Å, 2 Ag at 2.36 and 2.39 Å and 1 Sr at 2.40 Å", "F2": "1 Cu at 1.91 Å, 1 Sr at 2.40 Å and 2 Ag at 2.42 and 2.62 Å", "F3": "1 Cu at 1.93 Å, 2 Ag at 2.43 and 2.65 Å and 1 Sr at 2.44 Å"}, "shortest_distances_of_other_pairs_Å": {"Ag–Cu": 3.36, "Ag–Sr": 3.48, "Ag–Ag": 3.93}, "lowest_mixture_of_other_formulas": [{"formula": "Ag2CuF4", "space_group": "P2_1/c", "share_of_atoms": 0.7, "formation_energy_eV_per_atom": -1.465, "structure_is_from": "our own calculations"}, {"formula": "SrF2", "space_group": "Fm-3m", "share_of_atoms": 0.3, "formation_energy_eV_per_atom": -4.24, "structure_is_from": "the Materials Project"}], "energy_above_that_mixture_meV_per_atom": 72}, "notes_on_the_results": {"notes": ["Another state ties with parallel spins, which are shown by convention.", "The lowest orders that were compared lie within 1 meV per magnetic atom of each other, so in this method the crystal would order only below about 10 K, if at all, unless other pairs of spins couple more strongly.", "Through its 6 F, Ag shares edges with 2 Ag, 2 Sr and 2 Cu, and corners with 2 Ag (Ag–F–Ag 129°), 2 Sr and 2 Cu. Through its 6 F, Sr shares edges with 4 Ag, and corners with 4 Ag and 6 Cu. Through its 6 F, Cu shares edges with 4 Ag, and corners with 4 Ag and 6 Sr.", "The magnetic order is undecided, since the lowest states are too close to rank with confidence.", "The gap depends on the order: in r²SCAN and on the same k-points, another state, with opposed spins and no net moment, has a gap that is 0.08 eV wider.", "The band gap is indirect, from the zone-boundary point k = (0, 0.5, 0.5) to the zone-boundary point k = (0.5, 0.5, −0.5). Both edges of the gap belong to the minority spin. The least direct gap within one spin lies at the zone-boundary point k = (0.5, 0.5, 0). Here k is in the reciprocal axes of the conventional cell.", "Without a U, the gap in r²SCAN of a compound with moments on an open d shell can be several times too narrow."]}, "run_times": {"relaxation_and_ground_state": ["The learned potential PET-MAD, first guess at the structure, which DFT may not use (20 atoms): 12 s on 4 vCPUs (AMD EPYC).", "r²SCAN single point, 5 runs (20 atoms): from 12 s (36 k-points, light settings) to 27 s (36 k-points, spin-polarised) on 4 vCPUs (AMD EPYC), summing to 1.7 min.", "r²SCAN single point, 10 runs (spin-polarised): from 8 s (20 atoms, 36 k-points, light settings) to 61 s (40 atoms, 80 k-points) on 16 vCPUs (AMD EPYC), summing to 3.9 min.", "r²SCAN relaxation (20 atoms, 36 k-points, spin-polarised, 5 steps): 23 s on 16 vCPUs (AMD EPYC).", "r²SCAN single point with band energies, 2 runs (20 atoms, 160 k-points, spin-polarised): 27 s (bands at 77 k-points) and 34 s (bands at 54 k-points) on 16 vCPUs (AMD EPYC).", "Together these used 93 vCPU-minutes."]}}